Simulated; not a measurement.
{"formula": "Ti2MoAu2", "space_group": "Cmmm", "property": "electric field gradients and quadrupole couplings", "method": {"name": "r²SCAN", "program": "dft", "known_error": "These runs use's own PAW data, which differ from the ground state's."}, "notes": ["The gradients are for atoms at rest. Vzz is the tensor's principal value of largest size. A coupling is the size of eQVzz/h, for the isotope's tabulated quadrupole moment Q (Stone, IAEA, INDC(NDS)-0833, 2021).", "Spin–orbit coupling is left out, which can move the gradients at and beside Au. In our tests it moved some heavy elements' by next to nothing, and Bi's in Bi₂Se₃ by over half."], "caution": "Some of these results are doubtful; see the notes after them.", "values": {"sites": {"Ti": {"Vzz_1e21_V_per_m2": 2.31, "asymmetry": 0.04, "isotope": "49Ti", "quadrupole_coupling_size_MHz": 13.8, "highest_NQR_line_MHz": 2.95}, "Mo": {"Vzz_1e21_V_per_m2": 8.38, "asymmetry": 0.32, "isotope": "95Mo", "quadrupole_coupling_size_MHz": 4.46, "highest_NQR_line_MHz": 1.31}, "Au": {"Vzz_1e21_V_per_m2": -28.4, "asymmetry": 0.91, "Vzz_axis": "along b (towards a neighbouring Mo)", "isotope": "197Au", "quadrupole_coupling_size_MHz": 375, "highest_NQR_line_MHz": 212}}}, "structure": {"cell": {"a": 3.241, "b": 16.728, "c": 3.177}, "sites": [["Ti", "4i", 0, 0.0886, 0], ["Mo", "2c", 0.5, 0, 0.5], ["Au", "4j", 0, 0.318, 0.5]], "relaxed_in": "r²SCAN", "starting_structure": "a calculated one from the Alexandria database"}, "ground_state": {"method": "r²SCAN", "program": "dft", "energy_above_hull_meV_per_atom": 71, "magnetic_order": "none"}, "notes_on_the_results": {"notes": ["By Löwdin's projections in the DFT code, Au's d orbitals hold 9.63 electrons, and dxy + dx²−y² − (dxz + dyz)/2 − dz² is +0.04, with z along the axis of Vzz. These counts move charge from anions to cations, so they compare only between sites with like neighbours, and to about 0.03 electron. A positive imbalance makes Vzz more positive, but uneven p orbitals, which aren't counted, often outweigh it.", "The gradient at Au is less sure than the known error says. Those of linear gold(I) were 11 to 38% too small, and those of square-planar gold(III) up to 1.9 mm/s off, most of all where the measured one is near zero.", "At Ti and Mo, a coarser mesh of k-points may change the gradient by up to a quarter, or by 0.04 × 10²¹ V/m² where it is small.", "Where the asymmetry is near 1, Vzz's sign and axis say little."]}, "run_times": {"this_property": ["r²SCAN single point with electric field gradients (5 atoms, 4,500 k-points): 2.6 min on 4 vCPUs (Intel Xeon).", "r²SCAN single point with electric field gradients on a coarser k-mesh as a check (5 atoms, 2,080 k-points): 61 s on 4 vCPUs (Intel Xeon).", "r²SCAN single point (5 atoms, 990 k-points): 20 s on 4 vCPUs (AMD EPYC).", "Together these used 16 vCPU-minutes."]}}